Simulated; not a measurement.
{"formula": "Li2CoIn8", "space_group": "P4/mmm", "property": "Bader charges", "method": {"name": "r²SCAN, with Bader's analysis of the density", "program": "our DFT code", "known_error": "In our tests on over 100 crystals, our DFT code's and VASP's mean charges of an element differed by 0.01 e in the median, and by about 0.3 e at most, in perchlorates, where our DFT code's match a calculation with all the electrons."}, "notes": ["Sites are numbered by element in the order of the structure's list, and are given only where an element's atoms differ by 0.05 e or more.", "A Bader charge is not an oxidation state: in a salt it's usually smaller, and in an alloy it also counts how the atoms share the space.", "Our own script averages the atoms' charges, and gives any maximum of the density on a bond between two like atoms of a non-metal or metalloid to those atoms.", "Electrons between the atoms, as in an electride, count as an atom's unless the density has a maximum there.", "The remaining notes are on the crystal's structure and ground state.", "r²SCAN puts the magnetic metals Cr, Fe and Co too low in energy beside many of their compounds, so one that has been made can seem unstable, most of all where that element is among its competing phases."], "caution": "The crystal's structure or ground state is in some doubt; see the notes after the results.", "values": {"mean_charges_e": {"Li": 0.88, "Co": -0.47, "In": -0.16}, "charges_of_unlike_sites_e": {"In1": -0.23, "In2": -0.37, "In3": -0.02}, "mean_basin_volumes_Å3": {"Li": 4.1, "Co": 15.9, "In": 26.9}}, "structure": {"cell": {"a": 4.473, "c": 11.963}, "sites": [["Li", "2g", 0, 0, 0.301], ["Co", "1a", 0, 0, 0], ["In", "2e", 0, 0.5, 0.5], ["In", "2h", 0.5, 0.5, 0.309], ["In", "4i", 0, 0.5, 0.1236]], "relaxed_in": "r²SCAN", "starting_structure": "a calculated one from the Alexandria database"}, "ground_state": {"method": "r²SCAN", "program": "our DFT code", "energy_above_hull_meV_per_atom": 23, "magnetic_order": "antiferromagnetic"}, "notes_on_the_results": {"notes": ["The remaining notes are on the crystal's structure and ground state.", "Only some starts reach its moments, and DFT often gives such a metal moments that the real one lacks, so this one's may not be real."]}, "run_times": {"this_property": ["Our DFT code, r²SCAN single point with Bader charges (22 atoms, 196 k-points, spin-polarised): 58 s on 16 vCPUs (Intel Xeon)."]}}